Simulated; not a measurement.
{"subject": "A step of wet etching: the Si–Ge bond of Si(OH)₃–GeH₃, attacked in water by ClO⁻, as an oxidant, with 3 further water molecules", "context": "The cluster is a free molecule that stands for one site of SiGe, with no lattice to hold it. The etchant is met in alkaline hypochlorite. Clusters and etchants are crossed systematically, so this needn't be a workable etch, and one step's rate isn't a film's etch rate.", "cluster_smiles": "O[Si:1](O)(O)[GeH3:2]", "etchant_smiles": "[O-:3][Cl:4]", "numbered_atoms": "1 is the centre, 2 leaves it, and 3 or an atom like it attacks, and parts from 4. Protons on N, O, S and halogens are free to move, so the names are of the starting forms.", "total_charge": -1, "method": {"search": "A learned potential (OrbMol-v2), with a correction for the solvent that we fitted to DFT, searched at random for the complexes, intermediates and saddles, with protons passing directly or by way of the other molecules. It kept only paths on which the named etchant breaks the named bond, though a water may bind the centre too, and which leave the cluster's other bonds whole. So an attack by another of the molecules, on another bond or on a capping group may be faster. Most of that search ran on a quicker network that we taught to copy the potential, which then refined the lowest. A further search sought only a 1,2-shift, in which the oxidant's O binds one end of the bond, and the other end moves on to it as the oxidant splits. All structures are closed shells, so no path by way of radicals, or of the solid's own electrons and holes, was searched.", "structures_and_vibrations": "B3LYP-D4 in PySCF, in a C-PCM continuum of water with SMD's radii (but at least 2 Å for metals), then converged the lowest candidates, followed each saddle downhill to both its ends by relaxations in short steps, and gave the vibrations, by differences of its forces. Its basis is def2-SVP on H to F, and def2-TZVP on heavier atoms without the main groups' f functions, with diffuse functions on N, chalcogens and halogens. Every structure, vibration and energy here is from DFT or beyond. ", "energies": "Final energies are single points by PySCF, in the def2-TZVPD basis with density fitting, in SMD's continuum of water at 25 °C, with SMD18's radii for Br and I and at least 2 Å for each metal. Elements past Kr have def2's scalar-relativistic core potentials, and there is no other relativity, no spin–orbit coupling and no counterpoise correction. The second continuum is C-PCM, with 1.2 times the van der Waals radii (1.32 Å for H, and at least 2.4 Å for metals) and no surface tensions. The values in a vacuum are on the same structures. There most ions with two or more negative charges don't bind their last electrons, which only the basis holds in. CCSD(T) is a composite estimate of its basis limit in a vacuum, with ωB97M-V's solvation energy added: Hartree–Fock in quadruple zeta, MP2's correlation extrapolated from triple and quadruple zeta (both by PySCF), and Psi4's DLPNO-CCSD(T) less its local MP2 in triple zeta, with its normal cut-offs, but for a tight one on pairs and looser ones on triples. The bases are jun-cc-pV(n+d)Z for H, B to F and Al to Cl, cc-pwCVnZ for the d block, and aug-cc-pwCVnZ less its highest diffuse shell for the heavier p block, with core potentials from Cu on. The d block's outer cores and the heavier p block's d shells are correlated, and other cores are frozen. On 14 small reactions of ours, the local approximation was 0.014 eV (0.6% of their mean size) from canonical CCSD(T) on average, and at most 0.04 eV (3%), and bound every complex a little too weakly.", "charges_and_bond_orders": "Charges, Wiberg's bond orders (both in intrinsic atomic orbitals) and frontier levels are ωB97M-V's in SMD. Atoms are numbered by their lines in that point's own structure, and angles are in degrees.", "free_energies": "A free energy adds to each method's energy the zero-point and thermal terms of a rigid rotor and harmonic oscillator, with Grimme's free-rotor entropy for soft modes, at 1 mol/L. Each state is the lowest arrangement that was found for it, with no symmetry number or entropy of conformers, so values are for one bond. Changes of conformer and of hydrogen bonds, the moves of protons away from an intermediate's centre or within the reactants' and products' complexes, and a metal's uptake of water are all taken to be fast.", "barriers_and_rates": "The barrier is the largest rise in free energy along the path, from the separate reactants, their complex, or any intermediate that is reached before that rise's top. B3LYP-D4, with estimated thermal terms, judges which minima off the path are so reached. But where such a minimum seemed deep enough to raise the barrier, and its way in lay within about 30 kJ/mol of that top, ωB97M-V at 25 °C settles it for all methods. Every method's barrier is along the path that is lowest by ωB97M-V, which needn't be its own lowest. Rates are Eyring's, with no tunnelling or recrossing. The continuum is that of pure water at 25 °C at every temperature, which is a rough stand-in for a hot or concentrated bath, and its own entropy is counted in the energy. Bringing molecules together costs a gas's entropy here, so a barrier from the separate reactants probably grows too fast with temperature, by roughly 15 kJ/mol in 100 K, and these rates give no reliable activation energy."}, "known_errors": "These calculations missed their check against measurements, in every method. On 31 measured rates of molecules in water, ωB97M-V's barriers are 13 kJ/mol (17%) off on average, which is over a hundredfold in rate. It orders 49 of 53 clearly different pairs of molecules' rates rightly, but its differences are about as far off as the measured ones are large. Against 19 etch rates of Si, Ge and their compounds, each taken as one site's barrier, it's 27 kJ/mol (30%) off, and orders only 16 of 21 clear pairs rightly, so it doesn't predict selectivities. Its 22 activation energies are 30 kJ/mol (51%) too low on average. No molecule tested an oxidation, fluoride's attack on Si, or any bond of Si or Ge but Si–O, and nothing tested HfO₂, ZrO₂, a low-k film or any III–V compound but AlN. For bonds of Ge, ωB97M-V rightly makes SiGe slower than Si in TMAH, but with a barrier 40 kJ/mol (46%) too high. That of Ge in H₂O₂ is 57 (83%) too high, which wrongly makes it slower than Si there, though it really etches far faster. The products' complex is the lowest oxidised form that was found, which may lie further steps beyond the last saddle. The search sought only the transfer of the oxidant's O, and not of its Cl, which may be much faster. In our own tests, three new searches in place of the one, with an earlier and less thorough way of following them up, moved 102 barriers by 4 kJ/mol (6%) on average, 13 of them by over 10, and by at most 26. Converging and vibrating the structures again in a triple-zeta basis on every atom moved 21 smaller cases' barriers by 1.2 kJ/mol (1.4%) on average, and by at most 4. The forces leave out the grid's response. Adding it, on a finer grid, moved 34 structures' free energies by 0.3 kJ/mol on average (0.4% of a typical barrier), and by at most 3.", "separate_reactants": {"about": "The zero of every level is the cluster alone at 1 mol/L, and the etchant together with its waters at 1 mol/L, each in the continuum.", "cluster": {"centre": "Si2", "centre's_charge": 1.61, "centre's_neighbours": [{"atoms": "Si2–Ge5", "group": "GeH₃, which leaves", "length_ang": 2.386, "bond_order": 0.88, "charge": 0.12}, {"atoms": "Si2–O1", "group": "OH", "length_ang": 1.647, "bond_order": 0.74, "charge": -0.92, "hydrogen_bonds_accepted": 0, "angle_from_the_leaving_atom": 112}, {"atoms": "Si2–O3", "group": "OH", "length_ang": 1.647, "bond_order": 0.74, "charge": -0.92, "hydrogen_bonds_accepted": 0, "angle_from_the_leaving_atom": 112}, {"atoms": "Si2–O4", "group": "OH", "length_ang": 1.647, "bond_order": 0.74, "charge": -0.92, "hydrogen_bonds_accepted": 0, "angle_from_the_leaving_atom": 112}], "highest_filled_eV": -9.786, "lowest_empty_eV": 0.733}, "etchant_with_its_waters": {"molecules": "OCl⁻ + 3 H₂O", "highest_filled_eV": -9.177, "imaginary_modes_counted_as_real_per_cm": ["35i"]}}, "mechanism": "oxidation in one step", "lowest_path_found": [{"point": "the reactants' complex", "molecules": "GeSiH₆O₃ + OCl⁻ + 3 H₂O", "free_energy_at_25_C_kJ_per_mol": {"ωB97M-V": 13.1, "PBE0-D3(BJ)": 6.9, "r²SCAN-D4": 5.0, "LC-ωPBE-D3(BJ)": 13.7, "ωB97M-V in C-PCM": 9.8}, "energy_without_thermal_terms_by_ωB97M-V_kJ_per_mol": -55.3, "centre": "Si2", "centre's_charge": 1.6, "centre's_neighbours": [{"atoms": "Si2–Ge5", "group": "GeH₃, which leaves", "length_ang": 2.391, "bond_order": 0.86, "charge": 0.08}, {"atoms": "Si2–O1", "group": "OH", "length_ang": 1.643, "bond_order": 0.76, "charge": -0.95, "hydrogen_bonds_accepted": 0, "angle_from_the_leaving_atom": 109}, {"atoms": "Si2–O3", "group": "OH", "length_ang": 1.654, "bond_order": 0.73, "charge": -0.92, "hydrogen_bonds_accepted": 0, "angle_from_the_leaving_atom": 113}, {"atoms": "Si2–O4", "group": "OH", "length_ang": 1.63, "bond_order": 0.79, "charge": -0.96, "hydrogen_bonds_accepted": 0, "angle_from_the_leaving_atom": 111}]}, {"point": "saddle 1", "what": "Between the two ends of its descents, Si2–O6 forms, Ge5–O6 forms, Si2–Ge5 breaks and O6–Cl7 breaks.", "unstable_mode_per_cm": "124i", "that_mode_mostly_changes": ["Si2–O6"], "free_energy_at_25_C_kJ_per_mol": {"ωB97M-V": 36.1, "PBE0-D3(BJ)": 42.0, "r²SCAN-D4": 33.8, "LC-ωPBE-D3(BJ)": 44.8, "ωB97M-V in C-PCM": 37.2}, "energy_without_thermal_terms_by_ωB97M-V_kJ_per_mol": -40.6, "centre": "Si2", "centre's_charge": 1.56, "centre's_neighbours": [{"atoms": "Si2–Ge5", "group": "GeH₃, which leaves", "length_ang": 2.398, "bond_order": 0.85, "charge": 0.1}, {"atoms": "Si2–O1", "group": "OH", "length_ang": 1.692, "bond_order": 0.65, "charge": -0.94, "hydrogen_bonds_accepted": 0, "angle_from_the_leaving_atom": 101}, {"atoms": "Si2–O3", "group": "OH", "length_ang": 1.662, "bond_order": 0.73, "charge": -0.91, "hydrogen_bonds_accepted": 0, "angle_from_the_leaving_atom": 119}, {"atoms": "Si2–O4", "group": "OH", "length_ang": 1.666, "bond_order": 0.72, "charge": -0.91, "hydrogen_bonds_accepted": 0, "angle_from_the_leaving_atom": 118}, {"atoms": "Si2–O6", "group": "O(Cl)", "length_ang": 2.282, "bond_order": 0.23, "charge": -0.72, "hydrogen_bonds_accepted": 2, "angle_from_the_leaving_atom": 78}], "other_changing_bonds": [{"atoms": "Ge5–O6", "length_ang": 2.954, "bond_order": 0}]}, {"point": "the products' complex", "molecules": "GeSiH₆O₄ + Cl⁻ + 3 H₂O", "free_energy_at_25_C_kJ_per_mol": {"ωB97M-V": -441.9, "PBE0-D3(BJ)": -426.4, "r²SCAN-D4": -438.0, "LC-ωPBE-D3(BJ)": -432.9, "ωB97M-V in C-PCM": -445.8}, "energy_without_thermal_terms_by_ωB97M-V_kJ_per_mol": -529.7, "centre": "Si2", "centre's_charge": 1.92, "centre's_neighbours": [{"atoms": "Si2–Ge5", "group": "GeH₃(O), which leaves", "length_ang": 3.172, "bond_order": 0, "charge": 0.82}, {"atoms": "Si2–O1", "group": "OH", "length_ang": 1.634, "bond_order": 0.76, "charge": -0.94, "hydrogen_bonds_accepted": 0}, {"atoms": "Si2–O3", "group": "OH", "length_ang": 1.64, "bond_order": 0.74, "charge": -0.92, "hydrogen_bonds_accepted": 0}, {"atoms": "Si2–O4", "group": "OH", "length_ang": 1.63, "bond_order": 0.77, "charge": -0.95, "hydrogen_bonds_accepted": 0}, {"atoms": "Si2–O6", "group": "O(Ge)", "length_ang": 1.636, "bond_order": 0.73, "charge": -0.98, "hydrogen_bonds_accepted": 1}]}], "barrier": {"at_25_C_kJ_per_mol": {"ωB97M-V": 36.1, "PBE0-D3(BJ)": 42.0, "r²SCAN-D4": 33.8, "LC-ωPBE-D3(BJ)": 44.8, "ωB97M-V in C-PCM": 37.2}, "range_over_the_methods_kJ_per_mol": 11.0, "that_range_as_percent_of_ωB97M-V's_barrier": 30, "by_ωB97M-V_it_runs": "from the separate reactants to saddle 1", "its_parts_by_ωB97M-V_kJ_per_mol": {"energy_in_a_vacuum": -103.2, "the_continuum": 62.6, "zero_point_energy": 15.8, "thermal_enthalpy": -4.4, "minus_T_times_entropy": 65.3}, "the_same_rise_by_the_structures'_B3LYP-D4_kJ_per_mol": 46.7}, "rates": [{"celsius": 25, "barrier_by_ωB97M-V_kJ_per_mol": 36.1, "log10_of_the_rate_per_second_with_1_mol_per_L_of_etchant": {"ωB97M-V": 6.5, "PBE0-D3(BJ)": 5.4, "r²SCAN-D4": 6.9, "LC-ωPBE-D3(BJ)": 4.9, "ωB97M-V in C-PCM": 6.3}, "log10_of_the_dilute_rate_constant_from_the_separate_reactants_by_ωB97M-V_L_per_mol_s": 6.5}, {"celsius": 80, "barrier_by_ωB97M-V_kJ_per_mol": 47.7, "log10_of_the_rate_per_second_with_1_mol_per_L_of_etchant": {"ωB97M-V": 5.8, "PBE0-D3(BJ)": 4.9, "r²SCAN-D4": 6.2, "LC-ωPBE-D3(BJ)": 4.5, "ωB97M-V in C-PCM": 5.6}}], "net_reaction": {"about": "That bond's reaction with the neutral reagent, between separate molecules in the continuum with no explicit water, each at 1 mol/L but for water, which is pure. The path's own products may differ from these, as by taking up water. Against eight measured equilibria, ωB97M-V's net reactions are 28 kJ/mol (109%) too favourable for the four in which HF replaces a borate's OH, and 6 (47%) off on average for the rest.", "smiles": "OCl + O[Si](O)(O)[GeH3] >> Cl + O[Si](O)(O)[O][GeH3]", "free_energy_at_25_C_kJ_per_mol": {"ωB97M-V": -385.0, "PBE0-D3(BJ)": -365.3, "r²SCAN-D4": -378.7, "LC-ωPBE-D3(BJ)": -382.6, "CCSD(T)": -386.6, "ωB97M-V in C-PCM": -385.1}, "energy_without_thermal_terms_by_ωB97M-V_kJ_per_mol": -392.3}, "starts_in_the_search": 10417, "series": ["Si–GeH₃, with OH or GeH₃ on the centre, in which what changes is the number of GeH₃ groups on the centre", "Si–GeH₃, with H or OH on the centre, in which what changes is the number of OH groups on the centre", "Si–GeH₃, with OH or F on the centre, in which what changes is the number of F groups on the centre", "M(OH)₃–M′H₃, in which what changes is the elements M and M′", "Si(OH)₃–GeH₃ with each etchant"], "structures_ang": {"the separate cluster": ["O -0.523 -1.989 -0.038", "Si 0.410 -0.636 0.072", "O 1.190 -0.722 1.519", "O 1.567 -0.769 -1.092", "Ge -0.868 1.366 -0.151", "H -1.134 -2.079 -0.785", "H 0.675 -0.618 2.335", "H 2.160 -0.019 -1.254", "H -1.792 1.560 1.068", "H -1.745 1.314 -1.419", "H 0.060 2.593 -0.255"], "the reactants' complex": ["O 1.001 1.744 1.650", "Si -0.520 1.155 1.457", "O -1.487 1.992 2.506", "O -0.700 -0.392 1.938", "Ge -1.193 1.418 -0.823", "O -0.085 -2.193 0.217", "Cl 0.107 -3.698 0.985", "O 2.193 -1.460 -0.884", "O -2.269 -2.304 -1.336", "O 2.751 1.114 -0.276", "H 1.670 1.527 0.942", "H -1.419 2.959 2.506", "H -0.450 -1.130 1.278", "H -2.624 0.883 -1.063", "H -1.181 2.902 -1.255", "H -0.255 0.655 -1.782", "H 2.086 -1.596 -1.838", "H 1.321 -1.755 -0.478", "H -2.580 -1.388 -1.384", "H -1.456 -2.260 -0.760", "H 2.555 1.647 -1.061", "H 2.539 0.178 -0.539"], "saddle 1": ["O -1.246 3.158 1.327", "Si -1.112 1.641 0.591", "O -2.310 0.952 1.515", "O -1.477 2.088 -0.972", "Ge 1.171 1.097 1.086", "O -0.924 -0.445 -0.315", "Cl -2.332 -1.216 -0.932", "O 0.250 -2.478 1.032", "O 1.696 -3.032 -1.333", "O 0.723 -0.613 -2.455", "H -0.668 3.845 0.969", "H -2.445 0.005 1.368", "H -1.358 1.385 -1.627", "H 1.941 2.393 1.441", "H 1.267 0.178 2.327", "H 1.962 0.409 -0.044", "H 0.816 -2.077 1.708", "H -0.190 -1.703 0.589", "H 1.254 -2.927 -0.461", "H 1.431 -2.218 -1.814", "H 1.415 0.055 -2.343", "H 0.137 -0.496 -1.660"], "the products' complex": ["O 2.474 0.329 -0.672", "Si 1.032 0.561 -1.404", "O 1.291 0.769 -3.011", "O 0.291 1.942 -0.952", "Ge -1.595 -1.199 -1.650", "O 0.097 -0.749 -1.109", "Cl 2.480 0.418 2.421", "O 0.287 -1.714 1.538", "O -0.176 2.008 1.687", "O -1.910 -0.129 2.072", "H 2.513 0.338 0.318", "H 1.656 0.030 -3.518", "H 0.074 2.026 0.019", "H -1.810 -2.587 -1.039", "H -1.577 -1.206 -3.184", "H -2.541 -0.137 -1.071", "H 0.993 -1.139 1.910", "H 0.293 -1.493 0.581", "H 0.655 1.597 2.017", "H -0.860 1.314 1.844", "H -1.179 -0.776 1.907", "H -2.486 -0.205 1.296"]}, "run_times": ["search by a learned potential (OrbMol-v2) plus a model of solvation, 5 runs (11 to 22 atoms): 26 to 1,228 s each on 16 vCPUs (AMD EPYC, Intel Xeon).", "convergence of saddles, with the descents to their ends, by B3LYP-D4 in C-PCM water, in PySCF, 2 runs (22 atoms): 584 to 1,327 s each on 8 vCPUs (AMD EPYC).", "relaxation of the lowest candidates by B3LYP-D4 in C-PCM water, in PySCF, 2 runs (22 atoms): 415 to 507 s each on 8 vCPUs (AMD EPYC, Intel Xeon).", "search by a learned potential (OrbMol-v2) plus a model of solvation, 2 runs (22 atoms): 351 to 355 s each on 32 vCPUs (AMD EPYC).", "vibrations by B3LYP-D4 in C-PCM water, in PySCF, 4 runs (22 atoms): 502 to 807 s each on 16 vCPUs (AMD EPYC, Intel Xeon).", "def2-TZVPD single points in PySCF, in four functionals in SMD water, and in ωB97M-V also in C-PCM and a vacuum, 9 runs (2 to 22 atoms): 9 to 718 s each on 4 vCPUs (AMD EPYC, Intel Xeon).", "relaxation of the lowest candidates by B3LYP-D4 in C-PCM water, in PySCF, 5 runs (2 to 12 atoms): 16 to 149 s each on 4 vCPUs (AMD EPYC, Intel Xeon).", "vibrations by B3LYP-D4 in C-PCM water, in PySCF, 5 runs (2 to 12 atoms): 7 to 251 s each on 4 vCPUs (AMD EPYC, Intel Xeon).", "search by a learned potential (OrbMol-v2) plus a model of solvation, 2 runs (2 to 3 atoms): 9 to 51 s each on 4 vCPUs (AMD EPYC)."]}